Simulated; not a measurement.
{"formula": "Ga2Se2S", "space_group": "Cc", "property": "Seebeck coefficient against doping and temperature", "of": {"carriers": "holes"}, "method": {"name": "Boltzmann equation at a constant relaxation time, on HSE06's bands with spin–orbit coupling, as our own script fitted them to its levels and r²SCAN's", "program": "The DFT code and BoltzTraP2 26.3.1", "known_error": "In our only tests with gaps over 1 eV in r²SCAN, on three oxides and TiCoSb, whose gaps reach 2.2 eV, it fell short of all 14 measured coefficients, typically by a third."}, "notes": ["BoltzTraP2 interpolated the bands from 195 k-points that symmetry leaves distinct, and misses further points near the edges by about 1 meV.", "Each mass is that of one parabolic band with as many holes and the same conductivity or Seebeck coefficient.", "The values without an axis are for grains of all orientations side by side. In so low a symmetry the axes are the conductivity's principal ones, which are found anew at each doping and temperature.", "While one sign of carrier conducts, the coefficient depends on how the relaxation time changes with energy, and not on its length. The second set of values has scattering in proportion to the density of states, which in doped crystals missed measurements by more, nearly always falling short, and sometimes had the wrong sign.", "Doping only moves the Fermi level in the static crystal's bands, which is crude at 10²¹ per cm³. Phonon drag and polarons are left out, and whether the crystal can be so doped or so heated isn't calculated.", "The remaining notes are on the crystal's structure and ground state.", "The gap in r²SCAN is typically 20 to 30% too narrow, by our tests."], "structure": {"cell": {"a": 11.625, "b": 6.636, "c": 7.375, "beta": 120.89}, "sites": [["Ga", "4a", 0, 0.0615, 0], ["Ga", "4a", 0.1574, 0.3972, 0.4925], ["Se", "4a", 0.0217, 0.4161, 0.1071], ["Se", "4a", 0.3595, 0.3997, 0.1147], ["S", "4a", 0.1965, 0.0894, 0.6265]], "relaxed_in": "r²SCAN", "starting_structure": "a calculated one from the Open Quantum Materials Database"}, "values": {"net_doping_per_cm3": [1e+18, 1e+19, 1e+20, 1e+21], "seebeck_coefficient_microvolt_per_K": {"300 K": [516, 321, 151, 60], "600 K": [636, 438, 250, 106], "900 K": [704, 506, 312, 141]}, "seebeck_coefficient_with_scattering_by_density_of_states_microvolt_per_K": {"300 K": [436, 242, 82, 10], "600 K": [546, 349, 164, 36], "900 K": [615, 417, 224, 68]}, "seebeck_coefficient_by_axis_microvolt_per_K": {"best conducting": {"300 K": [508, 313, 143, 57], "600 K": [627, 430, 242, 102], "900 K": [694, 496, 302, 131]}, "second": {"300 K": [531, 336, 161, 53], "600 K": [640, 442, 252, 99], "900 K": [705, 507, 313, 143]}, "third": {"300 K": [534, 340, 175, 80], "600 K": [672, 475, 286, 131], "900 K": [741, 543, 348, 170]}}, "conductivity_over_relaxation_time_1e18_per_ohm_m_s": {"300 K": [0.028, 0.27, 2.4, 16], "600 K": [0.021, 0.21, 1.9, 15], "900 K": [0.016, 0.16, 1.6, 13]}, "conductivity_over_relaxation_time_by_axis_1e18_per_ohm_m_s": {"best conducting": {"300 K": [0.057, 0.56, 4.7, 28], "600 K": [0.039, 0.39, 3.6, 26], "900 K": [0.03, 0.3, 2.9, 22]}, "second": {"300 K": [0.019, 0.19, 1.8, 12], "600 K": [0.015, 0.15, 1.5, 11], "900 K": [0.012, 0.12, 1.2, 9.4]}, "third": {"300 K": [0.0079, 0.079, 0.74, 7.5], "600 K": [0.0074, 0.074, 0.73, 7.1], "900 K": [0.007, 0.07, 0.69, 6.6]}}, "fermi_level_below_the_valence_band_top_eV": {"300 K": [-0.09, -0.03, 0.05, 0.2], "600 K": [-0.25, -0.13, 0.0, 0.18], "900 K": [-0.44, -0.26, -0.08, 0.15]}, "conductivity_mass_in_electron_masses": {"300 K": [1.0, 1.0, 1.2, 1.8], "600 K": [1.4, 1.4, 1.5, 1.9], "900 K": [1.7, 1.7, 1.8, 2.2]}, "seebeck_mass_in_electron_masses": {"300 K": [1.2, 1.2, 1.3, 2.0], "600 K": [1.5, 1.5, 1.6, 1.9], "900 K": [1.7, 1.7, 1.7, 1.9]}, "highest_power_factor_over_relaxation_time_1e10_W_per_m_K2_s": {"300 K": 5.7, "600 K": 17, "900 K": 26}, "doping_at_that_power_factor_per_cm3": {"300 K": 9e+20, "600 K": 6e+20, "900 K": 8e+20}, "seebeck_coefficient_at_that_power_factor_microvolt_per_K": {"300 K": 62, "600 K": 130, "900 K": 159}, "with_a_coefficient_of_at_least_100_microvolt_per_K": {"highest_power_factor_over_relaxation_time_1e10_W_per_m_K2_s": {"300 K": 5.6}, "doping_at_that_power_factor_per_cm3": {"300 K": 2e+20}, "seebeck_coefficient_at_that_power_factor_microvolt_per_K": {"300 K": 119}}, "gap_of_these_bands_eV": 2.56}, "ground_state": {"method": "r²SCAN", "program": "dft", "energy_above_hull_meV_per_atom": 4, "magnetic_order": "none"}, "notes_on_the_results": {"notes": ["The bands are r²SCAN's, corrected by a fit to HSE06's own levels at 37 k-points. Near the edges the fit misses a point that is left out of it by about 2 meV, on average.", "The bands have a gap of 2.56 eV, against a gap of 2.02 eV in r²SCAN with spin–orbit coupling.", "Within 0.3 eV of their top, the valence bands have maxima at Γ (one valley) and at Γ (one valley, 0.18 eV lower).", "The highest power factor is sought among the dopings of 10¹⁷ to 10²¹ per cm³ that give the coefficient the carriers' own sign, and leave the Fermi level within 0.5 eV of the gap. At 300 K its coefficient is under 100 μV/K in size, so the carriers' own conduction of heat would leave a poor thermoelectric."]}, "run_times": {"this_property": ["r²SCAN+SOC single point with band energies, 7 runs (10 atoms, 36 k-points): from 13 s (bands at 4 k-points) to 38 s (bands at 60 k-points) on 16 vCPUs (AMD EPYC), summing to 3.0 min.", "Gaussian-process model of a hybrid's correction to the bands, 3 runs: 2 s each on 4 vCPUs (AMD EPYC), summing to 6 s.", "HSE06+SOC single point with band energies, 2 runs (10 atoms, 16 k-points, light settings): 2.5 min (bands at 12 k-points) and 3.6 min (bands at 18 k-points) on 16 vCPUs (AMD EPYC).", "BoltzTraP2, band interpolation and Boltzmann transport (10 atoms, 16 bands, 195 irreducible k-points): 22 s on 4 vCPUs (AMD EPYC).", "BoltzTraP2, band interpolation and search for valleys (10 atoms, 16 bands, 195 irreducible k-points): 12 s on 4 vCPUs (AMD EPYC).", "Together these used 2.5 vCPU-hours."]}}